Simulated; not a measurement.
{"formula": "HfTi5C6", "space_group": "C2/m", "property": "orbital make-up of the electronic states", "method": {"name": "r²SCAN, with Löwdin's projections of the states", "program": "our DFT code", "known_error": "In our tests on 61 crystals, our DFT code and VASP agreed within 0.05 eV on a centre and 1 point on a share nine times in ten, but another choice of orbitals often changes a share by 10 to 60% of itself, and typically moves a centre by 0.1 eV, or by 0.3 for an early metal's d and 0.7 for a metal's p."}, "notes": ["Our DFT code projects the states on free atoms' orbitals, made orthogonal by Löwdin's method, and our own script averages over energy, so counts and shares are approximate.", "A shell's centre is the mean energy of the middle 80% of its filled states, over all its element's atoms, and its marks are the means around their 10% and 90% points. Its count includes its share of the bonds, so a formally empty shell has one too.", "Energies are from the Fermi level, and states are counted down to −17 eV. A shell may have gaps between its marks, so its centre is a mean and needn't be a level. Weight in a distant band can pull a mark far out, and the centre too.", "Densities of states are of both spins, and are converged to about 5%, except beside narrow peaks and in dips. Those at the Fermi level are averaged over about 0.1 eV, so beside a steep edge they take in its tail.", "The rest of the states lies in shells that aren't named, such as most elements' outer s, or in no orbital, as between the atoms. Most metals' empty p shells aren't projected on, so their neighbours' counts and shares take in part of that weight.", "These states are calculated without spin–orbit coupling, which would split Hf 5d."], "values": {"filled_shells": {"Hf 5d": {"electrons_per_atom": 2.9, "centre_eV": null, "lower_mark_eV": null, "upper_mark_eV": -1.6}, "Ti 3d": {"electrons_per_atom": 2.7, "centre_eV": null, "lower_mark_eV": null, "upper_mark_eV": -1.3}, "C 2p": {"electrons_per_atom": 3.3, "centre_eV": -3.0, "lower_mark_eV": -4.8, "upper_mark_eV": -1.3}}, "states_at_the_fermi_level_per_eV_per_atom": 0.13, "mean_states_per_eV_per_atom_in_ranges_from_the_fermi_level": {"−1.5 to 0 eV": 0.24, "−0.3 to 0 eV": 0.12, "0 to 0.3 eV": 0.13, "0 to 1.5 eV": 0.24}, "shares_at_the_fermi_level_percent": {"C 2p": 53, "Ti 3d": 39, "Hf 5d": 5, "the rest": 3}, "states_at_the_fermi_level_per_eV_per_atom_of_its_element": {"Hf 5d": 0.079, "Ti 3d": 0.12, "C 2p": 0.13}}, "structure": {"cell": {"a": 5.373, "b": 9.306, "c": 5.372, "beta": 109.47}, "sites": [["Hf", "2a", 0, 0, 0], ["Ti", "2d", 0, 0.5, 0.5], ["Ti", "4g", 0, 0.3335, 0], ["Ti", "4h", 0, 0.1675, 0.5], ["C", "4i", 0.2555, 0, 0.7462], ["C", "8j", 0.2451, 0.33, 0.7453]], "relaxed_in": "r²SCAN", "starting_structure": "a calculated one from the Alexandria database"}, "ground_state": {"method": "r²SCAN", "program": "our DFT code", "energy_above_hull_meV_per_atom": 30, "magnetic_order": "none"}, "notes_on_the_results": {"notes": ["Part of Hf 5d lies far down, among the s bands, which pull its lower mark down to −10.7 eV, and can pull its centre too, which comes out at −4.27 eV, so neither is given as a value.", "Part of Ti 3d lies far down, among the s bands, which pull its lower mark down to −8.1 eV, and can pull its centre too, which comes out at −3.04 eV, so neither is given as a value.", "Within 1.5 eV of the Fermi level the density of states, per eV and atom and averaged over about 0.1 eV, is highest (0.46) at the lower end of that range. Within 1.5 eV of the Fermi level it is lowest (0.11) at −0.20 eV."]}, "run_times": {"this_property": ["Our DFT code, r²SCAN single point with density of states (12 atoms, 448 k-points, 2,925-point k-mesh for the density of states): 41 s on 16 vCPUs (AMD EPYC)."]}}